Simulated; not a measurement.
{"formula": "HfTi5Fe4", "space_group": "P4/mmm", "property": "relaxed structure and formation energy", "method": {"name": "r²SCAN", "program": "dft", "known_error": "On alloys and other crystals with few anions or none in our tests, it missed measured formation enthalpies by 0.05 eV per atom and volumes by 1.5% on average. Its competing phases and elements may have used any of our builds. Put on one zero, their energies agreed within 0.13 meV per atom in nine of ten, but about one magnetic run in fifty ended in another state."}, "notes": ["A learned potential took the relaxation's first steps, and DFT finished it. No distortion of lower symmetry was looked for, except any that an order of spins or orbitals brings, so the crystal may be unstable against one.", "The values with spin–orbit coupling rest on a further run, with no atom moved. All the others leave it out.", "The hull is built from a list of measured and predicted phases of these elements, in the same method. Most of those were relaxed by a learned potential and then loosely by DFT, which in a few left the potential's cell as it was.", "In our tests the cohesive energies of 22 transition metals missed by 0.4 eV per atom on average, and a compound carries its elements' errors in proportion.", "The states at the Fermi level are averaged over about 0.1 eV.", "A label such as Ti1 counts that element's sites, in the structure's order.", "The formation energy is relative to hcp Hf, ω-Ti (lower in r²SCAN than its usual form) and ferromagnetic bcc Fe.", "Our list of phases has no other structure of this formula, so none was compared.", "r²SCAN puts the magnetic metals Cr, Fe and Co too low in energy beside many of their compounds, so one that has been made can seem unstable, most of all where that element is among its competing phases. In our tests, the formation energies of CoSb, Co₂P, Zr₂Co, HfCo₂, FeGe, FeSi and Cr₃Si lay about 0.1 to 0.2 eV per atom above measured ones, but those of Pt's alloys with Cr or Fe (CrPt₃, FePt, FePt₃ and Fe₃Pt) lay about as far below."], "caution": "Some of these results are doubtful; see the notes after them.", "values": {"formation_energy_eV_per_atom": -0.136, "energy_above_hull_meV_per_atom": 50, "cohesive_energy_eV_per_atom": 4.98, "band_gap_eV": 0.0, "states_at_fermi_level_per_eV_per_atom": 0.53, "unenhanced_sommerfeld_coefficient_mJ_per_K2_per_mol_of_atoms": 1.26, "density_g_per_cm3": 7.61, "volume_Å3_per_atom": 13.99, "magnetic_order": "none", "kind_of_order_is_decided_in_this_method": false, "formation_energy_with_spin_orbit_eV_per_atom": -0.139, "band_gap_with_spin_orbit_eV": 0.0, "states_at_fermi_level_with_spin_orbit_per_eV_per_atom": 0.55, "dimensions_of_bonding": 3, "is_polar": false, "nearest_neighbours_Å": {"Ti–Fe": 2.55, "Hf–Hf": 2.96}, "neighbours": {"Hf": "4 Hf at 2.96 Å and 8 Ti at 2.98 Å [cuboctahedron]", "Ti1": "8 Fe at 2.55 Å and 6 Ti (2 at 2.93 and 4 at 2.96 Å)", "Ti2": "4 Fe at 2.56 Å, 5 Ti (1 at 2.93 and 4 at 2.96 Å) and 4 Hf at 2.98 Å", "Ti3": "8 Fe (4 at 2.55 and 4 at 2.56 Å) and 6 Ti (2 at 2.93 and 4 at 2.96 Å)", "Fe1": "8 Ti (4 at 2.55 and 4 at 2.56 Å) and 5 Fe (1 at 2.93 and 4 at 2.96 Å)", "Fe2": "8 Ti (4 at 2.55 and 4 at 2.56 Å) and 6 Fe (2 at 2.93 and 4 at 2.96 Å)"}, "shortest_distances_of_other_pairs_Å": {"Hf–Fe": 3.58}, "lowest_mixture_of_other_formulas": [{"formula": "TiFe", "space_group": "Pm-3m", "share_of_atoms": 0.8, "formation_energy_eV_per_atom": -0.228, "structure_is_from": "the Materials Project"}, {"formula": "HfTi2", "space_group": "P6/mmm", "share_of_atoms": 0.15, "formation_energy_eV_per_atom": -0.017, "structure_is_from": "OQMD"}, {"formula": "Hf", "share_of_atoms": 0.05}], "energy_above_that_mixture_meV_per_atom": 50}, "structure": {"cell": {"a": 2.962, "c": 15.951}, "sites": [["Hf", "1a", 0, 0, 0], ["Ti", "1d", 0.5, 0.5, 0.5], ["Ti", "2h", 0.5, 0.5, 0.1328], ["Ti", "2h", 0.5, 0.5, 0.3162], ["Fe", "2g", 0, 0, 0.2246], ["Fe", "2g", 0, 0, 0.4083]], "relaxed_in": "r²SCAN", "before_relaxation": {"source": "a calculated one from the Alexandria database", "space_group": "P4/mmm", "cell": {"a": 2.975, "c": 15.996}, "sites": [["Hf", "1a", 0, 0, 0], ["Ti", "1d", 0.5, 0.5, 0.5], ["Ti", "2h", 0.5, 0.5, 0.1315], ["Ti", "2h", 0.5, 0.5, 0.3155], ["Fe", "2g", 0, 0, 0.2237], ["Fe", "2g", 0, 0, 0.408]]}}, "notes_on_the_results": {"notes": ["The magnetic order is undecided, since the lowest states are too close to rank with confidence. One of them has a net moment of 1.2 μB per formula unit, and the values are for another.", "This is the lowest state found from 16 collinear starts. With the two compared states relaxed and with the full k-points, the best magnetic state is ferrimagnetic, with moments of up to 1.7 μB, and lies 3.4 meV per Fe higher."]}, "run_times": {"relaxation_and_ground_state": ["The learned potential PET-OMat, first guess at the structure, which DFT may not use (10 atoms): 8 s on 4 vCPUs (AMD EPYC).", "r²SCAN single point, 20 runs (10 atoms): from 11 s (400 k-points, light settings) to 56 s (507 k-points, spin-polarised, light settings) on 4 vCPUs (AMD EPYC), summing to 11 min.", "r²SCAN single point, 12 runs (20 atoms, spin-polarised, light settings): from 11 s to 41 s (both of those: 196 k-points) on 16 vCPUs (AMD EPYC), summing to 4.5 min.", "r²SCAN relaxation, 2 runs (10 atoms): 10 s (324 k-points, 5 steps) and 26 s (288 k-points, spin-polarised, 8 steps) on 16 vCPUs (AMD EPYC).", "r²SCAN single point, 2 runs (10 atoms, spin-polarised, light settings): 57 s (324 k-points) and 84 s (392 k-points) on 4 vCPUs (AMD EPYC).", "r²SCAN single point (20 atoms, 196 k-points, spin-polarised, light settings): 3.9 min on 16 vCPUs (AMD EPYC).", "r²SCAN single point with band energies (10 atoms, 507 k-points, bands at 169 k-points): 10 s on 16 vCPUs (AMD EPYC).", "r²SCAN single point with density of states (10 atoms, 162 k-points, 1,296-point k-mesh for the density of states): 21 s on 4 vCPUs (AMD EPYC).", "r²SCAN+SOC single point with density of states (10 atoms, 162 k-points, 1,296-point k-mesh for the density of states): 25 s on 16 vCPUs (AMD EPYC).", "Together these used 3.5 vCPU-hours."]}}